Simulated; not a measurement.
{"property": "binding of a point defect to a dislocation", "host": "GaP", "host_structure": "zinc-blende", "dislocation": "perfect 60° dislocation", "burgers_vector": "1/2⟨110⟩, 3.86 Å long", "line": "⟨110⟩", "glide_plane": "{111}", "core": "P core", "form": "glide set, with a 5/7 ring and a single period (rings as seen along the line)", "defect": "Mg in place of Ga", "series": ["Substitutes for Ga, and its vacancy, at the perfect 60° dislocation (P core) in GaP, by defect", "Mg in place of Ga at the dislocations of GaP, by dislocation"], "definition": "The defect's energy in the perfect crystal less that at its best place found at the core, each over the same cell without it, so that a positive value means attraction. The defect is defined by the atoms added and removed, and may take any shape. The main value has the Fermi level at the middle of each method's own gap, and on each side the charge that HSE06 makes stable there, among those found. The cores' own bands keep their filling.", "cell": "A periodic cell of 576 atoms, 15.4 Å long along the line, has two straight dislocations of opposite sign. Each lies 19 Å from the nearest other, and the cell was strained to cancel its mean stress, except along the line. They were begun undissociated, and the cell is too small for widely split partials. The two cores are chemically unlike, and can carry opposite charges, which shifts each one's electrostatic potential. One dislocation takes the defect.", "method": "Plane-wave PAW DFT in our DFT code, at 0 K, with no vibrations or spin–orbit coupling. Every run has a cutoff of 330 eV (the middle of its fade, and below the program's default for many elements) and Gaussian smearing of 0.01 eV. r²SCAN relaxed the structures, at its own lattice. The values in HSE06 and a dielectric-dependent r²SCAN hybrid (10.7% exact exchange, which is 1/ε∞ in r²SCAN) are single points on those. Each supercell's energy follows our DFT code's search for lower electronic states, magnetic ones included. The reference is a perfect supercell of 576 atoms with the same length along the line. Forces are under 0.02 eV/Å, at the k-point (¼, ¼, ¼). Charged cells have Kumagai and Oba's correction, with r²SCAN's static permittivity (a mean of 11.4), and the two cells are aligned by the potential at the atoms farthest from the cores. A charge counts only where our own test finds its carriers bound to the defect, and not spread through the cell or along a core. A carrier that only a hybrid's own relaxation would trap is missed.", "search": "At the core the learned potential PET-MAD made 57 relaxations, from unlike sites and from random leaps. At each charge of the main search another learned potential relaxed 37 starts. DFT relaxed 28 structures: the lowest of those and some sites picked for their strain or bonding, and at other charges its own lowest and some with a bond opened. The perfect crystal was searched likewise, with 3 in DFT.", "known_errors": "This kind of calculation missed its small check against measurements. In Si, r²SCAN binds neutral O 44% and neutral B 90% more strongly than measured, and neutral Au 53% more weakly, though measurements average over sites. A weaker check of sites, mostly against images of nitride alloys, passed with 9 of 10: in eight cases in GaN, AlN and diamond (four from one experiment) r²SCAN puts the solute on the observed side of the core, as its size alone would, and in GaN it picks the dislocation that gathers more Al, but not the one that gathers more Mg. Binding energies in other hosts, and the charge levels, are unchecked. In 15 repeats, a cell with 1.8 times the atoms changed r²SCAN's binding by 0.025 eV (3%) on average, and by up to 0.08 eV (20%) for a charged dopant in GaAs. In 5, a longer line changed it by 0.016 eV (1%) on average. In 29 random cases, two searches from different seeds, one twice as wide and neither with exchanges of atoms, gave main values within 0.05 eV in 25. For a vacancy and an interstitial in SiC they differed by 0.6 and 0.7 eV (19 and 66%). In 6 cases the energy at some charge differed by over 0.1 eV, so the other charges and the levels are less sure. On 67 bindings in 14 semiconductors, r²SCAN in VASP differed by 0.024 eV (2%) on average, and at most by 0.18 eV (43%), for Cu in InP. That leaves out five in which VASP ended in another spin state, and those in which it gave no value. In 58 tests of r²SCAN, PBEsol and RPBE on small cells, these settings gave forces within 0.5% of those at 600 eV with the default cores.", "doubts": ["A charged defect's binding here includes the electrostatic potential of a charged line, which depends on the distance to the other core, and in a real crystal on its screening."], "charge": {"at_the_core": -1, "in_the_perfect_crystal": -1}, "binding_energy_eV": {"r²SCAN": 0.76, "HSE06": 0.73, "dielectric-dependent r²SCAN hybrid": 0.78}, "agreement": "All find attraction. They span 0.05 eV, or 7% of their mean size.", "by_charge": {"+3": {"r²SCAN at the core": "4 P at 2.50–2.61 Å, 0.0 μB, but not stable while the clean core is neutral, so the core itself may hold these carriers", "r²SCAN in the perfect crystal": "not calculated"}, "+2": {"r²SCAN at the core": "4 P at 2.50–2.61 Å, 1.0 μB, but not stable while the clean core is neutral, so the core itself may hold these carriers", "r²SCAN in the perfect crystal": "not calculated"}, "+1": {"r²SCAN at the core": "4 P at 2.45–2.68 Å, 0.0 μB", "r²SCAN in the perfect crystal": "leaves holes in a band"}, "0": {"r²SCAN at the core": "4 P at 2.50–2.61 Å, 1.0 μB", "r²SCAN in the perfect crystal": "leaves holes in a band"}, "−1": {"r²SCAN at the core": "4 P at 2.50–2.60 Å, 0.0 μB", "r²SCAN in the perfect crystal": "4 P at 2.46 Å, 0.0 μB", "binding_eV": {"r²SCAN": 0.76, "HSE06": 0.73}}}, "charge_levels": {"about": "Transitions between the charges that count, in eV above the perfect crystal's valence edge, so with no shallow, hydrogen-like ones. HSE06 has only the charges that r²SCAN makes stable, or nearly so, in or near its gap, at the core or in the crystal. The core's are given only within the window in which the clean core stays neutral, as judged by the clean array's bands and by opening or forming a bond to trap two carriers, with like trials of one. Here it's narrowed by a deeper trap, which separate runs found by relaxing a guest's charged form without the guest.", "r²SCAN": {"crystal's_gap": 1.85, "in_the_perfect_crystal": "none found", "window": [0.46, 1.11], "at_the_core": {"+1/−1": 0.71}, "binding_eV_with_the_Fermi_level_at_the_window's_ends": [1.26, 0.76]}, "HSE06": {"crystal's_gap": 2.23, "in_the_perfect_crystal": "none found", "window": [0.76, 1.51], "at_the_core": {"+1/−1": 1.04}, "binding_eV_with_the_Fermi_level_at_the_window's_ends": [1.3, 0.73]}}, "by_place": {"about": "r²SCAN's binding at each unlike place that it relaxed, with the charge −1 there and in the perfect crystal. It leaves out 3 where the defect didn't hold that charge or the other dislocation changed, which may be lower.", "columns": ["x from the core's middle (Å)", "y", "the clean site's volume (% over the crystal's)", "nearest atoms", "binding (eV)"], "rows": [[1.0, 3.6, 10.9, "4 P at 2.50–2.60 Å", 0.76], [-2.5, 3.9, 5.0, "4 P at 2.50–2.56 Å", 0.38], [-2.0, 0.8, -1.5, "5 P at 2.44–2.99 Å", 0.31], [-8.0, 10.3, 0.2, "4 P at 2.46–2.47 Å", 0.0, "between the dislocations"], [1.4, -2.3, -6.5, "4 P at 2.44–2.48 Å", -0.46]]}, "structures_in_r²SCAN": {"about": "Of the main states. Atoms are given in Å from the guest, with z along the line, and at the core y normal to {111}. The crystal's nearest neighbours are 2.36 Å apart. A Löwdin charge depends on its basis, and suits only a comparison of the two places.", "clean_core": {"period_ang": 3.86, "in_7.71_ang_of_line": {"rings_of_3_4_5_or_7_atoms": {"5": 2, "7": 6}, "atoms_without_their_four_usual_neighbours": {"P bonded to 2 Ga and 1 P": 2, "P bonded to 3 Ga and 1 P": 2}}, "shortest_and_longest_bonds_ang": {"Ga–P": [2.29, 2.52], "P–P": [2.21, 2.21]}, "least_and_greatest_bond_angle_deg": [85, 137]}, "at_the_core": {"ang_from_the_core's_middle": 3.8, "side": "away from the extra half-plane (stretched)", "clean_site's_Voronoi_volume_percent_over_the_crystal's": 10.9, "clean_site's_neighbours": {"P": 4}, "electron's_potential_energy_at_the_clean_site_over_the_far_atoms'_eV": -0.19, "nearest_atoms": "4 P at 2.50–2.60 Å", "ang_off_its_site": 0.11, "host_atoms_that_moved_over_0.3_bonds": 0, "Lowdin_charge_e": 1.43, "moment_added_to_the_cell_muB": 0.0, "charge_correction_eV": 0.06, "atoms": ["Mg 0.00 0.00 0.00", "P 1.39 -0.66 -1.97", "P 1.43 -0.68 2.00", "P 0.04 2.60 -0.06", "P -2.51 -0.67 -0.18", "Ga 0.13 0.06 3.82", "Ga 0.12 0.06 -3.87", "Ga -3.52 0.21 1.75", "Ga 1.79 -2.99 -1.84", "Ga -1.08 3.41 1.83", "P -0.18 -3.89 -1.01", "Ga 3.57 0.24 -1.85", "Ga -1.07 3.40 -1.99", "Ga 1.83 -3.00 2.09", "Ga 2.26 3.43 0.01", "Ga -3.53 0.21 -2.10", "Ga 3.60 0.24 2.06"]}, "in_the_perfect_crystal": {"nearest_atoms": "4 P at 2.46 Å", "ang_off_its_site": 0.0, "host_atoms_that_moved_over_0.3_bonds": 0, "Lowdin_charge_e": 1.44, "moment_added_to_the_cell_muB": 0.0, "charge_correction_eV": 0.06, "atoms": ["Mg 0.00 0.00 0.00", "P 1.17 -0.82 2.00", "P 1.17 -0.82 -2.00", "P -2.32 -0.82 0.00", "P 0.00 2.46 0.00", "Ga 0.03 -0.02 3.86", "Ga 0.03 -0.02 -3.86", "Ga -3.36 -0.02 1.92", "Ga -3.36 -0.02 -1.92", "Ga -1.10 3.17 1.92", "Ga -1.10 3.17 -1.92", "Ga -2.25 -3.15 0.00", "Ga 2.22 3.17 0.00", "Ga 1.13 -3.15 -1.95", "Ga 3.34 -0.02 -1.95", "Ga 1.13 -3.15 1.95", "Ga 3.34 -0.02 1.95"]}}, "run_times": ["r²SCAN relaxation of the host alone in the dipole's cell, with a search for lower electronic states, in our DFT code (576 atoms): 45 s on one H100.", "a search of a defect's sites and shapes, with the learned potential PET-MAD, 2 runs (576 atoms): 173 to 211 s each on 16 vCPUs (AMD EPYC, Intel Xeon).", "r²SCAN relaxation of the defect in the dipole's cell, with a search for lower electronic states, in our DFT code, 28 runs (576 atoms): 40 to 137 s each on one H100.", "relaxations with a learned potential, and not DFT, 8 runs (576 atoms): 3 to 17 s each on one shared H100.", "r²SCAN relaxation of the host after the guest has left, in the dipole's cell, with a search for lower electronic states, in our DFT code, 9 runs (576 atoms): 42 to 72 s each on one H100.", "HSE06 single point of the defect in the dipole's cell, with a search for lower electronic states, in our DFT code, 3 runs (576 atoms): 103 to 109 s each on one H100.", "HSE06 single point of the host alone in the dipole's cell, with a search for lower electronic states, in our DFT code (576 atoms): 85 s on one H100.", "r²SCAN relaxation of carriers that the clean core traps, in the dipole's cell, with a search for lower electronic states, in our DFT code, 8 runs (576 atoms): 46 to 149 s each on one H100.", "HSE06 single point of carriers that the clean core traps, in the dipole's cell, with a search for lower electronic states, in our DFT code, 2 runs (576 atoms): 87 to 97 s each on one H100.", "dielectric-dependent r²SCAN hybrid single point of the defect in the dipole's cell, with a search for lower electronic states, in our DFT code (576 atoms): 128 s on one H100.", "dielectric-dependent r²SCAN hybrid single point of the host alone in the dipole's cell, with a search for lower electronic states, in our DFT code (576 atoms): 116 s on one H100.", "r²SCAN relaxation of the host alone in the perfect supercell, with a search for lower electronic states, in our DFT code (576 atoms): 35 s on one H200.", "r²SCAN relaxation of the defect in the perfect supercell, with a search for lower electronic states, in our DFT code, 3 runs (576 atoms): 42 to 76 s each on one H100.", "HSE06 single point of the defect in the perfect supercell, with a search for lower electronic states, in our DFT code (576 atoms): 107 s on one H100.", "HSE06 single point of the host alone in the perfect supercell, with a search for lower electronic states, in our DFT code (576 atoms): 79 s on one H200.", "dielectric-dependent r²SCAN hybrid single point of the defect in the perfect supercell, with a search for lower electronic states, in our DFT code (576 atoms): 123 s on one H100.", "dielectric-dependent r²SCAN hybrid single point of the host alone in the perfect supercell, with a search for lower electronic states, in our DFT code (576 atoms): 112 s on one H200."]}